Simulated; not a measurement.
{"formula": "MnFe2P", "space_group": "I-4", "property": "magnetic ground state among collinear orders", "method": {"name": "r²SCAN", "program": "dft", "known_error": "On metals of V to Ni other than oxides and halides in our tests, it told rightly whether a magnet has a net moment or is an antiferromagnet in 82 of 96, made strong magnets' net moments 14% too large on average, and gave moments to 13 of 22 that have no magnetic order. Its competing phases and elements may have used any of our builds. Put on one zero, their energies agreed within 0.13 meV per atom in nine of ten, but about one magnetic run in fifty ended in another state."}, "notes": ["The moments are spins alone, and a site's is that within a sphere whose radius is about 0.4 of its atom's shortest bond.", "A label such as Fe1 counts that element's sites, in the structure's order.", "Moments that are too large can reverse the polarisation's sign, as they do in iron.", "r²SCAN puts the magnetic metals Cr, Fe and Co too low in energy beside many of their compounds, so one that has been made can seem unstable, most of all where that element is among its competing phases.", "In our tests r²SCAN made most magnetic metals' net moments too large, a few by over half. A weak moment can be several times too large, and even a large one may not be real."], "caution": "Some of these results are doubtful; see the notes after them.", "values": {"magnetic_order": "ferromagnetic", "kind_of_order_is_decided_in_this_method": true, "net_moment_μB_per_formula_unit": 7.67, "magnetisation_T": 1.9, "site_moments_μB": {"Mn": 2.98, "Fe1": 2.16, "Fe2": 2.71, "P": -0.11}, "spin_polarisation_at_fermi_level_percent": -34, "list_of_orders": [{"order": "parallel spins", "energy_meV_per_magnetic_atom": 0}, {"order": "spins opposed in none of the Fe2–Fe2 pairs at 2.36 Å, none of the Fe1–Mn pairs at 2.53 Å, none of the Fe2–Mn pairs at 2.59 Å, none of the Fe1–Mn pairs at 2.63 Å and all of the Mn–Mn pairs at 2.65 Å", "energy_meV_per_magnetic_atom": 34}, {"order": "spins opposed in none of the Fe2–Fe2 pairs at 2.36 Å, none of the Fe1–Mn pairs at 2.53 Å, all of the Fe2–Mn pairs at 2.59 Å, none of the Fe1–Mn pairs at 2.63 Å and none of the Mn–Mn pairs at 2.65 Å", "energy_meV_per_magnetic_atom": 86}, {"order": "Fe opposed to Mn (spins opposed in none of the Fe2–Fe2 pairs at 2.36 Å, all of the Fe1–Mn pairs at 2.53 Å, all of the Fe2–Mn pairs at 2.59 Å, all of the Fe1–Mn pairs at 2.63 Å and none of the Mn–Mn pairs at 2.65 Å)", "energy_meV_per_magnetic_atom": 148}, {"order": "spins opposed in all of the Fe2–Fe2 pairs at 2.36 Å, all of the Fe1–Mn pairs at 2.53 Å, half of the Fe2–Mn pairs at 2.59 Å, half of the Fe1–Mn pairs at 2.63 Å and all of the Mn–Mn pairs at 2.65 Å", "energy_meV_per_magnetic_atom": 178}]}, "structure": {"cell": {"a": 9.123, "c": 4.529}, "sites": [["Mn", "8g", 0.183, 0.2145, 0.2411], ["Fe", "8g", 0.0176, 0.6403, 0.9897], ["Fe", "8g", 0.0833, 0.099, 0.7598], ["P", "8g", 0.0308, 0.708, 0.4878]], "relaxed_in": "r²SCAN", "starting_structure": "a calculated one from the Alexandria database"}, "ground_state": {"method": "r²SCAN", "program": "dft", "energy_above_hull_meV_per_atom": 109}, "notes_on_the_results": {"notes": ["By their coarse meshes of k-points, the list's energies can be several meV off.", "The polarisation is averaged over about 0.1 eV, and is negative since it favours the minority spin.", "This is the lowest state found from 25 collinear starts. The list's distances and energies, per Mn or Fe atom, are from rougher runs with fewer k-points, on the structure relaxed from parallel spins. With the two compared states relaxed and with the full k-points, the best other state lies 24 meV per Mn or Fe atom higher. The list leaves out further states, from +102 up."]}}